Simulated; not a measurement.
{"formula": "K3Hg2Cl2F5", "space_group": "I4/mmm", "property": "relaxed structure and formation energy", "method": {"name": "r²SCAN", "program": "dft", "known_error": "On oxides and halides in our tests, it missed measured formation enthalpies by 0.07 eV per atom and volumes by 1% on average. Its competing phases and elements may have used any of our builds. Put on one zero, their energies agreed within 0.13 meV per atom in nine of ten, but about one magnetic run in fifty ended in another state."}, "notes": ["A learned potential took the relaxation's first steps, and DFT finished it. No distortion of lower symmetry was looked for, except any that an order of spins or orbitals brings, so the crystal may be unstable against one.", "The values with spin–orbit coupling rest on a further run, with no atom moved. All the others leave it out.", "The hull is built from a list of measured and predicted phases of these elements, in the same method. Most of those were relaxed by a learned potential and then loosely by DFT, which in a few left the potential's cell as it was.", "A label such as K1 counts that element's sites, in the structure's order.", "The formation energy is relative to bcc K, solid Hg, Cl₂ molecules and F₂ molecules.", "Our list of phases has no other structure of this formula, so none was compared.", "The gap of a halide in r²SCAN is typically 25 to 35% too narrow, by our tests."], "values": {"formation_energy_eV_per_atom": -2.079, "energy_above_hull_meV_per_atom": 20, "cohesive_energy_eV_per_atom": 2.95, "band_gap_eV": 1.96, "gap_is_direct": false, "least_direct_gap_eV": 3.13, "density_g_per_cm3": 4.53, "volume_Å3_per_atom": 20.88, "magnetic_order": "none", "formation_energy_with_spin_orbit_eV_per_atom": -2.072, "band_gap_with_spin_orbit_eV": 1.87, "least_direct_gap_with_spin_orbit_eV": 3.06, "dimensions_of_bonding": 3, "is_polar": false, "nearest_neighbours_Å": {"Hg–F": 2.23, "Hg–Cl": 2.5, "K–F": 2.94}, "neighbours": {"K1": "12 F (8 at 3.08 and 4 at 3.25 Å) [KF₁₂ cuboctahedron]", "K2": "4 F at 2.94 Å and 5 Cl (1 at 3.23 and 4 at 3.37 Å)", "Hg": "5 F (1 at 2.23 and 4 at 2.31 Å) and 1 Cl at 2.50 Å [HgF₅Cl octahedron, angles 85 to 95°]", "Cl": "1 Hg at 2.50 Å and 5 K (1 at 3.23 and 4 at 3.37 Å)", "F1": "2 Hg at 2.23 Å (180° apart) and 4 K at 3.25 Å", "F2": "2 Hg at 2.31 Å (171° apart) and 4 K (2 at 2.94 and 2 at 3.08 Å)"}, "shortest_distances_of_other_pairs_Å": {"K–Hg": 3.65, "K–K": 3.88}, "lowest_mixture_of_other_formulas": [{"formula": "K2HgF4", "space_group": "Pbam", "share_of_atoms": 0.616, "formation_energy_eV_per_atom": -2.409, "structure_is_by_analogy": true}, {"formula": "K2HgCl2F2", "space_group": "I4/mmm", "share_of_atoms": 0.227, "formation_energy_eV_per_atom": -2.035, "structure_is_from": "Alexandria"}, {"formula": "KHg5Cl11", "space_group": "C2/m", "share_of_atoms": 0.157, "formation_energy_eV_per_atom": -0.976, "structure_is_from": "the Materials Project"}], "energy_above_that_mixture_meV_per_atom": 20}, "structure": {"cell": {"a": 4.602, "c": 23.669}, "sites": [["K", "2a", 0, 0, 0], ["K", "4e", 0, 0, 0.1637], ["Hg", "4e", 0, 0, 0.4058], ["Cl", "4e", 0, 0, 0.3], ["F", "2b", 0, 0, 0.5], ["F", "8g", 0, 0.5, 0.0864]], "relaxed_in": "r²SCAN", "before_relaxation": {"source": "a calculated one from the Alexandria database", "space_group": "I4/mmm", "cell": {"a": 4.697, "c": 24.111}, "sites": [["K", "2a", 0, 0, 0], ["K", "4e", 0, 0, 0.165], ["Hg", "4e", 0, 0, 0.4057], ["Cl", "4e", 0, 0, 0.3007], ["F", "2b", 0, 0, 0.5], ["F", "8g", 0, 0.5, 0.0881]]}}, "notes_on_the_results": {"notes": ["Through its 1 Cl and 5 F, Hg shares corners with 5 Hg (Hg–F–Hg 171 to 180°). That count leaves out K.", "No moments survive from a start with parallel spins.", "The band gap is indirect, from the zone-boundary point k = (0.5, 0.5, 0.5) to Γ. The least direct gap lies at Γ. Here k is in the reciprocal axes of the conventional cell."]}, "run_times": {"relaxation_and_ground_state": ["The learned potential PET-MAD, first guess at the structure, which DFT may not use (12 atoms): 12 s on 4 vCPUs (Intel Xeon).", "r²SCAN single point, 3 runs (12 atoms): from 7 s (25 k-points) to 10 s (144 k-points) on 4 vCPUs (Intel Xeon), summing to 27 s.", "r²SCAN relaxation (12 atoms, 49 k-points, 6 steps): 14 s on 4 vCPUs (Intel Xeon).", "r²SCAN single point with band energies, 2 runs (12 atoms, 49 k-points): 8 s (bands at 14 k-points) and 16 s (bands at 49 k-points) on 4 vCPUs (Intel Xeon).", "r²SCAN+SOC single point with band energies (12 atoms, 25 k-points, bands at 10 k-points): 11 s on 16 vCPUs (Intel Xeon).", "Together these used 8.1 vCPU-minutes."]}}